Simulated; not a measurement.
{"film": "amorphous In–Zn oxide (In:Zn = 1:3)", "defect": "one added H", "method": "Plane-wave PAW DFT in VASP 6.6.1, with the potentials In_d, Ga_d_GW, Zn, O and H, at 450 eV, in a periodic amorphous cell of about 72 metal atoms, made self-consistent at the one k-point (¼, ¼, ¼). Each run begins with a rough one in PBEsol, which in a charged cell gives a BRMIX warning, as it starts from neutral atoms. Every run is a single point at a structure that r²SCAN relaxed in our DFT code, in a cell that a learned potential had quenched. A defect's structure is a minimum from a search about one site. It needn't be the lowest there, nor its charge the stable one. The cell has one defect for about 100 O, and a uniform background cancels any charge. Its O are matched to the perfect film's by the least movement, which also names any vacant site, and a distance from the defect is from the nearest of that site and its H. r²SCAN and LAK are meta-GGAs, and HSE06 is a screened hybrid. A shift is a core electron's binding energy, as XPS sees it, less its element's mean in the perfect cell. An initial-state shift has no hole, and is that of the depth of r²SCAN's 1s level, for the metals too. A shift with the hole comes from the cost in total energy of taking an electron from one atom's O 1s, In 3d, Ga 2p or Zn 2p shell and out of the cell, while the valence electrons relax, without spin, and the atoms and the other core electrons are held. That cost less the 1s level's depth is set against its mean over eight O, or two atoms of that metal, drawn at random from the perfect cell, and the difference is added to the initial-state shift. A defect's cell is aligned with the perfect one on the levels of the half of the atoms that lie furthest from the defect. The atoms described are any hydroxyl's O, the nearest metal to any H on metal and, where electrons are trapped, the nearby metal or pair of metals whose spheres gain most s electrons in r²SCAN. Beside an H, those must also match the metals that hold the electrons in our DFT code. If that leaves no O or no metal, the most changed one is added, which is that within 4 Å whose 1s level the defect moves most, up or down. In, Ga and Zn count as bonded to O within 2.65, 2.35 and 2.5 Å, and to H within 2.45, 2.2 and 2.25, and H to O within 1.3.", "film's_making": "The film is modelled by 7 cubic, periodic and stoichiometric cells of 153 atoms, with no surface and no hydrogen of their own. A learned potential cooled each from a melt, at 30 K/ps from 1,900 to 700 K, at no pressure. Most compositions were cooled more slowly, but those like this one then tend to crystallise. 3 more of this film's cells were dropped for beginning to crystallise. r²SCAN relaxed the cells to zero pressure, though a cube keeps a shear stress of about 1 GPa, and aged them: it put a vacancy (neutral, and +2) or a proton at each O, or a hydride beside each metal atom, relaxed, undid that and relaxed again, and kept any form that was over 0.04 eV lower with no O–O or metal–metal bond. A wider search can still find lower ones. A sputtered or ALD film isn't made so, and its structure may differ.", "known_errors": "An initial-state shift can have the wrong sign beside a defect: in our first 450 or so defects, r²SCAN's hole added 0.4 to 1.0 eV at a hydroxyl, and took 0.3 to 1.0 eV from a metal with trapped electrons, 0.2 ± 0.1 from a hydride's metal and 0.1 ± 0.2 from an O beside a vacancy. Beside a charged defect that was alone, with no free carriers, the shifts would be roughly 0.2 eV higher for each positive charge and lower for each negative one, which can be 100% of them, and that isn't added. The few drawn atoms leave the zero of the shifts with a hole unsure by about 0.04 eV, or 8% of a shift of 0.5 eV. In five defects' cells, a cutoff of 600 eV or four k-points moved r²SCAN's shifts by at most 0.01 eV, or 2% of their mean size. Between gases, such shifts were within about 5% of those of PySCF with all electrons, though each metal had only two or three gases. No larger cell was tried, and no second code has repeated a film.", "lab_check": "Against hydroxyls' measured O 1s shifts in eight crystalline hydroxides and oxyhydroxides, r²SCAN's were 14% (0.16 eV) off on average, mostly too small, which passes our bar of 25%. LAK's and HSE06's were 12% off. In amorphous InGaZnO₄, ZnGa₂O₄ and ZnAl₂O₄, seven separations of O 1s from a metal's line, less the same in that metal's own oxide, were 92% (0.23 eV) off in r²SCAN, which misses that bar, though the sources themselves scatter by 0.1 to 0.3 eV. The shifts of metal–metal bonds in GaSe and InSe had the right sign and were 33% too small, but are too few for a test. No shift at a vacancy or a hydride was checked.", "series": "XPS shifts: added H atoms in amorphous In–Zn oxide (In:Zn = 1:3)", "cell": {"name": "cell 4, site 100", "atoms_with_no_defect": "In18 Zn54 O81", "side_Å": 12.36, "film's_density_g/cm³": 6.03}, "charge": "−1", "hydrogen_is": "a hydroxyl", "atoms_within_4_Å_of_the_defect_or_described_below,_by_their_numbers_in_this_cell,_xyz_in_Å": "H 153: 0.00 0.00 0.00; O 109: -0.05 0.97 0.11; Zn 64: -0.63 -2.23 -0.44; Zn 60: 1.37 1.65 -1.04; In 10: 1.79 -1.64 0.48; In 13: -1.61 1.42 1.42; O 150: 2.06 -0.01 -1.78; O 103: -2.95 0.10 0.36; O 91: -1.60 -2.49 1.28; O 84: -1.17 0.02 3.09; Zn 50: -2.95 -0.60 -1.58; Zn 49: -0.58 -1.88 2.84; Zn 32: -0.82 1.50 -3.01; O 136: -2.11 -2.31 -1.61; O 121: 3.39 -0.20 1.10; O 100: 1.39 -1.93 2.69; O 144: 0.38 2.78 -2.30; O 111: 0.67 -3.34 -1.36; O 92: -0.15 -0.09 -3.71; O 88: -2.62 1.06 -2.41; O 134: -0.40 3.08 2.14; O 82: 2.89 2.55 -0.29", "about_this_form": ["In r²SCAN this form's highest filled level lies over the conduction edge or within 0.3 eV of it, so in a larger cell the band may take its electrons.", "Its H is bonded as at charge +1, and metals nearby trap the two further electrons. Except in Ga-rich films with no In, such forms nearly always lie over their site's form at +1 in HSE06, even with the Fermi level at the conduction edge."], "atoms": [{"line": "O 1s of atom 109", "is": "a hydroxyl's O", "neighbours_(and_how_many_O_each_metal_has)": "Zn at 1.96 Å (4 O), In at 2.08 Å (5 O); H at 0.976 Å", "from_the_defect_Å": 0.98, "in_the_perfect_film": "Zn at 2.01 Å (4 O), Zn at 2.03 Å (4 O), In at 2.18 Å (5 O), In at 2.29 Å (6 O)", "moved_from_there_Å": 1.01, "initial-state_shift_in_r²SCAN_eV": 0.32, "of_which_the_change_from_the_perfect_film_eV": 0.24, "shift_with_the_hole_eV": {"r²SCAN": 0.8, "LAK": 0.85, "HSE06": 0.73}}, {"line": "In 3d of atom 10", "is": "a metal with a share of the trapped electrons", "neighbours": "O at 2.13, 2.24 and 2.26 Å; nearest metal Zn at 2.66 Å", "from_the_defect_Å": 2.48, "in_the_perfect_film": "O at 2.19, 2.19, 2.20, 2.22, 2.29 and 2.30 Å; nearest metal Zn at 2.85 Å", "moved_from_there_Å": 0.24, "s_electrons_gained_in_r²SCAN": 0.22, "initial-state_shift_in_r²SCAN_eV": 0.25, "of_which_the_change_from_the_perfect_film_eV": -0.09, "shift_with_the_hole_eV": {"r²SCAN": -0.57, "LAK": -0.6, "HSE06": -0.71}}, {"line": "Zn 2p of atom 64", "is": "a metal with a share of the trapped electrons", "neighbours": "O at 1.90, 1.94 and 1.99 Å; nearest metal In at 2.66 Å", "from_the_defect_Å": 2.36, "in_the_perfect_film": "O at 1.91, 1.99, 2.03 and 2.06 Å; nearest metal Zn at 2.77 Å", "moved_from_there_Å": 0.61, "s_electrons_gained_in_r²SCAN": 0.07, "initial-state_shift_in_r²SCAN_eV": 0.48, "of_which_the_change_from_the_perfect_film_eV": 0.61, "shift_with_the_hole_eV": {"r²SCAN": -0.4, "LAK": -0.54, "HSE06": -0.52}}], "other_atoms_within_4_Å": {"columns": "the atom (and its neighbours), its distance from the defect in Å, its initial-state shift in r²SCAN, and the change in that from the perfect film, in eV", "rows": ["Zn 60 (4 O) 2.39 -0.49 -0.38", "In 13 (5 O) 2.57 0.09 0.04", "O 150 (InZn2, was In2Zn2) 2.72 -0.28 -0.27", "O 103 (In2Zn2, was In2Zn) 2.97 -0.24 0.00", "O 91 (In2Zn2) 3.23 0.09 0.22", "O 84 (InZn3) 3.30 0.27 0.06", "Zn 50 (4 O) 3.40 -0.41 -0.03", "Zn 49 (4 O) 3.45 0.33 0.21", "Zn 32 (4 O) 3.46 -0.50 -0.12", "O 136 (Zn4) 3.52 -0.19 0.10", "O 121 (In2Zn2, was In3Zn2) 3.57 0.21 0.06", "O 100 (InZn3) 3.59 0.13 -0.08", "O 144 (Zn4) 3.63 0.03 -0.20", "O 111 (In2Zn, was In3Zn) 3.66 -0.33 -0.63", "O 92 (Zn3) 3.72 -0.85 -0.35", "O 88 (InZn3) 3.72 -0.21 -0.06", "O 134 (InZn3, was InZn2) 3.77 -0.21 0.05", "O 82 (In2Zn) 3.86 -0.07 0.23"]}, "initial-state_shifts_in_r²SCAN_of_the_cell's_80_O_other_than_a_hydroxyl's": {"mean_change_from_the_perfect_film_of_the_13_within_4_Å_eV": -0.07, "greatest_eV": {"here": 0.73, "at_the_same_sites_in_the_perfect_film": 0.7}, "number_over_+0.8_eV": {"here": 0, "at_the_same_sites_in_the_perfect_film": 0}}, "rough_addition_to_the_shifts_beside_the_defect_if_it_were_alone,_with_no_background_or_free_carriers,_as_a_point_charge_in_the_film's_calculated_static_permittivity_eV": -0.21, "mean_seconds_for_one_hole_on_16_vCPUs,_with_the_last_two_starting_from_r²SCAN's_orbitals": {"the start in PBEsol": 193, "r²SCAN": 312, "LAK": 489, "HSE06": 1913}, "run_times": ["r²SCAN ground state, with core levels and field gradients, in VASP, 2 runs (153 to 154 atoms): 399 to 417 s each on 16 vCPUs (AMD EPYC).", "single points with a core hole in r²SCAN, then LAK, then HSE06, in VASP, 3 runs (154 atoms): 2,469 to 3,269 s each on 16 vCPUs (AMD EPYC, Intel Xeon).", "LAK ground state, with core levels and field gradients, in VASP (154 atoms): 629 s on 16 vCPUs (AMD EPYC).", "HSE06 ground state, with core levels and field gradients, in VASP (154 atoms): 2,845 s on 16 vCPUs (Intel Xeon)."]}